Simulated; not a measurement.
{"formula": "C4H7N3O3", "space_group": "P2_1/c", "property": "spin–orbit splittings at the band edges", "method": {"name": "r²SCAN with spin–orbit coupling", "program": "dft", "known_error": "In our tests on 11 semiconductors with no atom heavier than tellurium, r²SCAN's split-off energies were typically 5% under the measured ones (in Carrier and Wei, arXiv:cond-mat/0403409), while its gaps are usually too narrow, and its spin splittings have had only one test against measurement (Sakano et al., arXiv:1205.3005)."}, "notes": ["The bands, and so the gap, were made self-consistent with spin–orbit coupling, with no atom moved.", "The crystal has an inversion, which with time reversal keeps every level twofold, so no band's spins are split.", "Coordinates of k are in the reciprocal axes of the conventional cell.", "The remaining notes are on the crystal's structure and ground state.", "In a crystal of molecules, the gap in r²SCAN+rVV10 was typically 35 to 45% narrower than by G₀W₀ in our tests."], "structure": {"cell": {"a": 8.811, "b": 9.797, "c": 6.895, "beta": 97.72}, "sites": [["C", "4e", 0.0963, 0.035, 0.2429], ["C", "4e", 0.1489, 0.2138, 0.7491], ["C", "4e", 0.268, 0.1333, 0.7134], ["C", "4e", 0.3351, 0.1521, 0.1795], ["H", "4e", 0.0198, 0.5622, 0.3204], ["H", "4e", 0.0372, 0.192, 0.7876], ["H", "4e", 0.0983, 0.0065, 0.3958], ["H", "4e", 0.1403, 0.5493, 0.6641], ["H", "4e", 0.2808, 0.0238, 0.7125], ["H", "4e", 0.3979, 0.062, 0.1496], ["H", "4e", 0.4858, 0.189, 0.6251], ["O", "4e", 0.1598, 0.7227, 0.0611], ["O", "4e", 0.3392, 0.6467, 0.4754], ["O", "4e", 0.3628, 0.6324, 0.9677], ["N", "4e", 0.1933, 0.1532, 0.227], ["N", "4e", 0.2862, 0.7374, 0.002], ["N", "4e", 0.382, 0.2193, 0.6706]], "relaxed_in": "r²SCAN+rVV10", "starting_structure": "a measured one from the Crystallography Open Database"}, "values": {"r²SCAN_gap_without_the_coupling_eV": 4.09, "r²SCAN_gap_with_the_coupling_eV": 4.09, "valence_top_at": "near k = (0.37, 0, −0.21)", "conduction_bottom_at": "near k = (0.29, 0, −0.12)", "valence_spin_splitting_meV": 0, "valence_spin_splitting_coefficient_α_eV_Å": 0, "conduction_spin_splitting_meV": 0, "conduction_spin_splitting_coefficient_α_eV_Å": 0}, "ground_state": {"method": "r²SCAN+rVV10", "program": "dft", "energy_above_hull_meV_per_atom": 403, "magnetic_order": "none"}, "notes_on_the_results": {"notes": ["Without the coupling, neither edge is a threefold level that lies clear of the other bands, so no split-off energy is given.", "The remaining notes are on the crystal's structure and ground state.", "Its volume ends 7% smaller than in the measured structure from which it began. The calculation leaves out thermal and zero-point expansion."]}, "run_times": {"this_property": ["r²SCAN single point, 2 runs (68 atoms): 8 s (20 k-points) and 26 s (72 k-points) on 16 vCPUs (Intel Xeon).", "r²SCAN single point with band energies, 2 runs (68 atoms, 20 k-points): 15 s (bands at 24 k-points) and 28 s (bands at 70 k-points) on 16 vCPUs (Intel Xeon).", "r²SCAN+SOC single point with band energies (68 atoms, 20 k-points, with a search for the band edges over many further k-points): 21 s on 16 vCPUs (Intel Xeon).", "Together these used 26 vCPU-minutes."]}}